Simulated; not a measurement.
{"formula": "SrI2", "space_group": "Pnma", "property": "electric field gradients and quadrupole couplings", "method": {"name": "r²SCAN+rVV10", "program": "dft", "known_error": "In our tests on 74 crystals, 83 quadrupole couplings of various elements lay typically 10% from the measured ones, and within 25% four times in five, though small ones can be far off."}, "notes": ["The gradients are for atoms at rest. Vzz is the tensor's principal value of largest size. A coupling is the size of eQVzz/h, for the isotope's tabulated quadrupole moment Q (Stone, IAEA, INDC(NDS)-0833, 2021). A site's number counts its element's sites in the structure's order.", "Spin–orbit coupling is left out, which can move the gradients at and beside I. In our tests it moved some heavy elements' by next to nothing, and Bi's in Bi₂Se₃ by over half.", "The remaining notes are on the crystal's structure and ground state.", "The gap of a halide in r²SCAN+rVV10 is typically 25 to 35% too narrow, by our tests.", "With spin–orbit coupling a gap in r²SCAN+rVV10 is usually too narrow, so it needn't be nearer the real one than the gap without."], "caution": "Some of these results are doubtful; see the notes after them.", "values": {"sites": {"Sr": {"Vzz_1e21_V_per_m2": -1.6, "asymmetry": 0.98, "isotope": "87Sr", "quadrupole_coupling_size_MHz": 11.8, "highest_NQR_line_MHz": 1.81}, "I1": {"Vzz_1e21_V_per_m2": -7.38, "asymmetry": 0.19, "Vzz_axis": "at 70° to its shortest bond (to Sr)", "isotope": "127I", "quadrupole_coupling_size_MHz": 123, "highest_NQR_line_MHz": 36.6}, "I2": {"Vzz_1e21_V_per_m2": 3.95, "asymmetry": 0.09, "Vzz_axis": "at 84° to its shortest bond (to Sr)", "isotope": "127I", "quadrupole_coupling_size_MHz": 65.8, "highest_NQR_line_MHz": 19.7}}}, "structure": {"cell": {"a": 12.339, "b": 4.886, "c": 8.42}, "sites": [["Sr", "4c", 0.1712, 0.25, 0.13], ["I", "4c", 0.3808, 0.25, 0.8816], ["I", "4c", 0.3931, 0.25, 0.3726]], "relaxed_in": "r²SCAN+rVV10", "starting_structure": "a measured one from the Crystallography Open Database"}, "ground_state": {"method": "r²SCAN+rVV10", "program": "dft", "energy_above_hull_meV_per_atom": 0, "magnetic_order": "none"}, "notes_on_the_results": {"notes": ["By Löwdin's projections, I1's p orbital along the axis of Vzz holds 1.83 electrons, and the two across it 1.78 each on average; I2's p orbital along the axis of Vzz holds 1.77 electrons, and the two across it 1.80 each on average. These counts move charge from anions to cations, so they compare only between sites with like neighbours, and to about 0.03 electron. In our tests an imbalance of under 0.2 electron followed the gradient poorly.", "Where the asymmetry is near 1, Vzz's sign and axis say little."]}, "run_times": {"this_property": ["r²SCAN+rVV10 single point with electric field gradients (12 atoms, 96 k-points): 29 s on 4 vCPUs (AMD EPYC).", "r²SCAN+rVV10 single point (12 atoms, 96 k-points): 48 s on 4 vCPUs (AMD EPYC).", "Together these used 5.1 vCPU-minutes."]}}